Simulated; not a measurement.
{"formula": "Sc2Pd4GaSn", "space_group": "R-3m", "property": "optical response and colour of a metal", "method": {"name": "r²SCAN", "program": "dft", "known_error": "In our tests on 21 metals, its reflectance near 633 nm missed the measured one by 4 percentage points in the median, but by 19 to 28 in copper, TiN and AuAl₂, and in an earlier test by 38 in VN."}, "notes": ["The spectrum is that of independent particles, without local fields or spin–orbit coupling. The free electrons' damping isn't calculated, but taken as 0.1 eV. The transitions between bands are smeared by 0.1 eV, and their lifetimes, which would smooth peaks and dips, are left out.", "A reflectance is a flat surface's at normal incidence, and the colour is that of its mirror reflection in daylight. They and ε are means over polarisations. The film is free-standing and has that mean ε, and the sunlight is AM1.5G. The sphere is far smaller than the wavelength, and a value for a range is a mean over photon energy. The dip is the lowest clear local minimum from 390 to 750 nm, and its place is only rough.", "The lowest plasmon is taken as the first energy at which ε₁ rises through zero with an ε₂ under 2, or under 5 if that zero is sharp. The strongest peak of energy loss can lie far higher. Over 8 eV ε₁ often grazes zero, so the plasmon can be many eV wide, and another zero could have counted. Its energy hasn't been tested against measurement."], "structure": {"cell": {"a": 4.553, "c": 22.33}, "sites": [["Sc", "6c", 0, 0, 0.2514], ["Pd", "6c", 0, 0, 0.1193], ["Pd", "6c", 0, 0, 0.3722], ["Ga", "3a", 0, 0, 0], ["Sn", "3b", 0, 0, 0.5]], "relaxed_in": "r²SCAN", "starting_structure": "a calculated one from the Alexandria database"}, "values": {"unscreened_plasma_energy_of_free_electrons_eV": 4.57, "least_unscreened_plasma_energy_over_polarisations_eV": 4.42, "polarisation_of_plasmon_and_onset": "none, as they are those of the mean ε", "lowest_plasmon_eV": 13.17, "interband_onset_eV": null, "reflectance_percent": {"450 nm": 35, "550 nm": 35, "633 nm": 57, "650 nm": 61}, "permittivity_at_633_nm": {"ε1": -5.5, "ε2": 8.4}, "dip_in_reflectance": {"wavelength_nm": 510, "reflectance_percent": 31}, "interband_ε2": {"0.5 eV": 61, "0.75 eV": 37, "1 eV": 27, "1.25 eV": 15, "1.5 eV": 24, "2 eV": 7.7, "3 eV": 10, "5 eV": 12}, "plasmonic_quality_−ε1/ε2_at_633_nm": 0.65, "colour_CIELAB": {"L*": 69, "a*": 16, "b*": 6, "C*": 18}, "sunlight_absorbed_by_an_opaque_piece_percent": 43, "daylight_through_a_10_nm_film_percent": 50, "width_of_hyperbolic_range_eV": 0.0, "absorption_of_a_small_sphere_in_water_um2_per_um3": {"400 to 700 nm": 21, "700 to 1350 nm": 6.2}, "mean_interband_ε2_from_800_to_2500_nm": 29}, "ground_state": {"method": "r²SCAN", "program": "dft", "energy_above_hull_meV_per_atom": 2, "magnetic_order": "none"}, "notes_on_the_results": {"notes": ["The free electrons' plasma energy is 4.57 eV (4.7 across c and 4.4 along c). The mean ε₁ first rises through zero at 2.24 eV, but with an ε₂ of 6.8 that is too damped to count as a plasmon. The lowest zero that is sharp, or has little loss, is the plasmon at 13.17 eV.", "Up to 8 eV, the mean ε₂ of the transitions between bands has local peaks of 24 at 1.5 eV, 13 at 3.6 eV, 13 at 5.2 eV and 7.2 at 7.6 eV. It is already over 1 at 0.3 eV, the lowest energy that is looked at, so no onset is given. A clear window, in which it stays under 1 just above the plasmon, is looked for only where the plasmon lies under 5 eV.", "At 633 nm, depending on the polarisation, it reflects 56% across c and 59% along c, a contrast of 3 points.", "Between 0.5 and 5 eV, a small sphere of it in water absorbs with its most prominent peak at 2.13 eV, where its cross-section for each volume is 30 μm² per μm³ and ε is −2.2 + 6.6i for the polarisation that absorbs most. The sphere's plasmon needs ε₁ near −3.5 and a small ε₂.", "From 3.91 eV to 3.99 eV, ε₁ is negative for one polarisation and positive for another. But to count as hyperbolic it has to be larger in size than ε₂ in both, and no such range is 0.05 eV wide. Within that stretch it comes nearest at 3.97 eV, where ε is 0.21 + 10i across c and −0.16 + 9.6i along c."]}, "run_times": {"this_property": ["r²SCAN single point with independent-particle optics (8 atoms, 500 k-points, 71 empty bands): 46 min on 4 vCPUs (AMD EPYC)."]}}